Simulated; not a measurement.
{"formula": "La2MgGe2", "space_group": "P4/mbm", "property": "electric field gradients and quadrupole couplings", "method": {"name": "r²SCAN", "program": "dft", "known_error": "In our tests on 74 crystals, 83 quadrupole couplings of various elements lay typically 10% from the measured ones, and within 25% four times in five, though small ones can be far off."}, "notes": ["The gradients are for atoms at rest. Vzz is the tensor's principal value of largest size. A coupling is the size of eQVzz/h, for the isotope's tabulated quadrupole moment Q (Stone, IAEA, INDC(NDS)-0833, 2021)."], "caution": "Some of these results are doubtful; see the notes after them.", "values": {"sites": {"La": {"Vzz_1e21_V_per_m2": 7.52, "asymmetry": 0.45, "Vzz_axis": "at right angles to c", "isotope": "139La", "quadrupole_coupling_size_MHz": 37.5, "highest_NQR_line_MHz": 7.86}, "Mg": {"Vzz_1e21_V_per_m2": -0.26, "asymmetry": 0.0, "isotope": "25Mg", "quadrupole_coupling_size_MHz": 1.27, "highest_NQR_line_MHz": 0.381}, "Ge": {"Vzz_1e21_V_per_m2": -10.0, "asymmetry": 0.85, "isotope": "73Ge", "quadrupole_coupling_size_MHz": 47.5, "highest_NQR_line_MHz": 7.43}}}, "structure": {"cell": {"a": 7.616, "c": 4.508}, "sites": [["La", "4g", 0.1791, 0.6791, 0], ["Mg", "2b", 0, 0, 0.5], ["Ge", "4h", 0.3819, 0.8819, 0.5]], "relaxed_in": "r²SCAN", "starting_structure": "a calculated one from the Alexandria database"}, "ground_state": {"method": "r²SCAN", "program": "dft", "energy_above_hull_meV_per_atom": 0, "magnetic_order": "none"}, "notes_on_the_results": {"notes": ["At Mg and Ge, a coarser mesh of k-points may change the gradient by up to a quarter, or by 0.04 × 10²¹ V/m² where it is small.", "Where the asymmetry is near 1, Vzz's sign and axis say little."]}, "run_times": {"this_property": ["r²SCAN single point with electric field gradients (10 atoms, 1,536 k-points): 23 s on 16 vCPUs (AMD EPYC).", "r²SCAN single point with electric field gradients (10 atoms, 700 k-points): 45 s on 4 vCPUs (AMD EPYC).", "Together these used 9.1 vCPU-minutes."]}}